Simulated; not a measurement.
{"formula": "SrCa2CuF8", "space_group": "P-1", "property": "effective masses", "method": {"name": "r²SCAN without spin–orbit coupling or phonons, as the bare bands' conductivity masses, averaged over each edge's carriers at 300 K", "program": "The DFT code and BoltzTraP2 26.3.1", "known_error": "We have no test on magnets or on bands as narrow as its electrons' and holes', whose masses depend strongly on the functional, and whose real carriers often hop as small polarons."}, "notes": ["A carrier's mass is the harmonic mean over directions.", "The distance to the next band is the least at one k-point, among the states within 0.1 eV of the edge.", "A density-of-states mass is that of one band with both spins which would hold as many carriers.", "The moments are held in their order, which a real crystal may have lost at 300 K. Another order, even of nearly the same energy, can halve or double a heavy mass.", "Values are capped at 50 mₑ. A heavier mass is only rough, and the interpolation's noise can make it far too light.", "Coordinates of k are in the reciprocal axes of the conventional cell.", "The remaining notes are on the crystal's structure and ground state.", "r²SCAN can choose the wrong magnetic order, or give one to a crystal that really has none."], "caution": "Some of these results are doubtful; see the notes after them.", "values": {"electron_mass_mₑ": 25, "electron_masses_by_direction_mₑ": {"at 5° from [1−10]": 10, "at 8° from c": "over 50", "at 17° from [110]": "over 50"}, "electron_density_of_states_mass_mₑ": 14, "effective_density_of_conduction_states_at_300_K_per_cm3": 1.3e+21, "conduction_bottom_at": "Γ", "distance_to_the_next_conduction_band_of_its_spin_eV": 3.47, "distance_to_the_conduction_bottom_of_the_other_spin_eV": 3.39, "hole_mass_mₑ": 16, "hole_masses_by_direction_mₑ": {"along a": 5.8, "at 6° from b": 49, "normal to the ab plane": "over 50"}, "hole_density_of_states_mass_mₑ": 9.0, "effective_density_of_valence_states_at_300_K_per_cm3": 6.8e+20, "valence_top_at": "zone-boundary point k = (0, 0, 0.5)", "distance_to_the_next_valence_band_of_its_spin_eV": 0.38, "distance_to_the_valence_top_of_the_other_spin_eV": 0.33}, "structure": {"cell": {"a": 3.951, "b": 5.484, "c": 7.743, "alpha": 84.61, "beta": 88.91, "gamma": 85.35}, "sites": [["Sr", "1a", 0, 0, 0], ["Ca", "2i", 0.489, 0.4789, 0.2587], ["Cu", "1b", 0, 0, 0.5], ["F", "2i", 0.033, 0.3254, 0.7625], ["F", "2i", 0.0556, 0.1805, 0.2841], ["F", "2i", 0.3959, 0.7649, 0.4794], ["F", "2i", 0.506, 0.7377, 0.9827]], "relaxed_in": "r²SCAN", "starting_structure": "a calculated one from the Alexandria database"}, "ground_state": {"method": "r²SCAN", "program": "dft", "energy_above_hull_meV_per_atom": 57, "magnetic_order": "ferromagnetic", "kind_of_order_is_decided_in_this_method": false}, "notes_on_the_results": {"notes": ["Electrons, whose edge lies at Γ: 10.0 mₑ at 5° from [1−10], 89 at 8° from c and 120 at 17° from [110], with a harmonic mean of 25.2. Their density-of-states mass, that of one band with both spins which would hold as many carriers as all their valleys do, is 13.6 mₑ. At the edge's own wavevector, the next band of its spin lies 3.47 eV higher. Among the states within 0.1 eV of the edge, that vertical distance is no smaller. The other spin's edge lies about 3.39 eV higher.", "The valence band comes within 0.02 eV of its top at Γ too.", "Holes, whose edge lies at the zone-boundary point k = (0, 0, 0.5): 5.80 mₑ along a, 48.7 at 6° from b and 2200 normal to the ab plane, with a harmonic mean of 15.5. Their band comes within 0.02 eV of that edge at Γ, where the gap counts as direct. Their density-of-states mass, that of one band with both spins which would hold as many carriers as all their valleys do, is 9.03 mₑ. At the edge's own wavevector, the next band of its spin lies 0.46 eV lower. Among the states within 0.1 eV of the edge, that vertical distance falls to about 0.38 eV. The other spin's edge lies about 0.33 eV lower.", "HSE06 puts the valence top at zone-boundary point k = (0.5, 0, 0.5), so the holes' masses may differ from these.", "The gap of these bands, 2.17 eV, is well under HSE06's, 5.41, but HSE06 can overstate the gaps of such compounds, so either may be the nearer.", "The remaining notes are on the crystal's structure and ground state.", "The magnetic order is undecided, since the lowest states are too close to rank with confidence.", "Without a U, the gap in r²SCAN of a compound with moments on an open d shell can be several times too narrow."]}, "run_times": {"this_property": ["r²SCAN single point with band energies, 4 runs (12 atoms, 240 k-points, spin-polarised): from 19 s (bands at 166 k-points) to 42 s (bands at 320 k-points) on 16 vCPUs (AMD EPYC), summing to 1.9 min.", "BoltzTraP2, band interpolation and Boltzmann transport (12 atoms, 4 bands, 304 irreducible k-points): 6 s on 4 vCPUs (AMD EPYC).", "Together these used 30 vCPU-minutes."]}}